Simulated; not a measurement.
{"formula": "TmCu2In", "space_group": "Fm-3m", "property": "optical response and colour of a metal", "method": {"name": "r²SCAN", "program": "our DFT code", "known_error": "In our tests on 21 metals, its reflectance near 633 nm missed the measured one by 4 percentage points in the median, but by 19 to 28 in copper, TiN and AuAl₂, and in an earlier test by 38 in VN."}, "notes": ["The spectrum is that of independent particles, without local fields or spin–orbit coupling. The free electrons' damping isn't calculated, but taken as 0.1 eV. The transitions between bands are smeared by 0.1 eV, and their lifetimes, which would smooth peaks and dips, are left out.", "A reflectance is a flat surface's at normal incidence, and the colour is that of its mirror reflection in daylight. They and ε are means over polarisations. The film is free-standing and has that mean ε, and the sunlight is AM1.5G. The sphere is far smaller than the wavelength, and a value for a range is a mean over photon energy. The dip is the lowest clear local minimum from 390 to 750 nm, and its place is only rough.", "r²SCAN puts the filled d bands of Cu too high, so any transitions from them begin too low, in a true metal by some tenths of an eV. The 4f electrons of Tm are held in the core, so every transition from or to them is missing.", "The lowest plasmon is taken as the first energy at which ε₁ rises through zero with an ε₂ under 2, or under 5 if that zero is sharp. The strongest peak of energy loss can lie far higher. Over 8 eV ε₁ often grazes zero, so the plasmon can be many eV wide, and another zero could have counted. Its energy hasn't been tested against measurement.", "The remaining notes are on the crystal's structure and ground state.", "Tm is calculated as trivalent, with its 4f electrons held in the core, so their moment and levels are left out. Its PAW file is pslibrary's, regenerated with an added f projector that was set by agreement with VASP."], "structure": {"cell": {"a": 6.514}, "sites": [["Tm", "4a", 0, 0, 0], ["Cu", "8c", 0.25, 0.25, 0.25], ["In", "4b", 0.5, 0.5, 0.5]], "relaxed_in": "r²SCAN", "starting_structure": "a measured one from the Crystallography Open Database"}, "values": {"unscreened_plasma_energy_of_free_electrons_eV": 5.22, "lowest_plasmon_eV": 13.61, "interband_onset_eV": null, "reflectance_percent": {"450 nm": 41, "550 nm": 54, "633 nm": 50, "650 nm": 51}, "permittivity_at_633_nm": {"ε1": 0.3, "ε2": 17}, "dip_in_reflectance": {"wavelength_nm": 440, "reflectance_percent": 40}, "interband_ε2": {"0.5 eV": 18, "0.75 eV": 14, "1 eV": 25, "1.25 eV": 25, "1.5 eV": 21, "2 eV": 16, "3 eV": 14, "5 eV": 9.0}, "colour_CIELAB": {"L*": 77, "a*": -6, "b*": 9, "C*": 10}, "sunlight_absorbed_by_an_opaque_piece_percent": 43, "daylight_through_a_10_nm_film_percent": 26, "absorption_of_a_small_sphere_in_water_um2_per_um3": {"400 to 700 nm": 17, "700 to 1350 nm": 6.3}, "mean_interband_ε2_from_800_to_2500_nm": 20}, "ground_state": {"method": "r²SCAN", "program": "our DFT code", "energy_above_hull_meV_per_atom": 33, "magnetic_order_without_4f_moments": "none"}, "notes_on_the_results": {"notes": ["The mean ε₁ first rises through zero at 1.94 eV, but with an ε₂ of 17 that is too damped to count as a plasmon. The lowest zero that is sharp, or has little loss, is the plasmon at 13.61 eV.", "Up to 8 eV, the mean ε₂ of the transitions between bands has local peaks of 27 at 1.1 eV and 14 at 3.0 eV. It is already over 1 at 0.3 eV, the lowest energy that is looked at, so no onset is given. A clear window, in which it stays under 1 just above the plasmon, is looked for only where the plasmon lies under 5 eV.", "Between 0.5 and 5 eV, a small sphere of it in water absorbs with its most prominent peak at 2.68 eV, where its cross-section for each volume is 26 μm² per μm³ and ε is −0.70 + 10i. By 5 eV that cross-section has risen further, to 59. The sphere's plasmon needs ε₁ near −3.5 and a small ε₂."]}, "run_times": {"this_property": ["Our DFT code, r²SCAN single point with independent-particle optics (4 atoms, 1,024 k-points, 27 empty bands): 1.9 min on 4 vCPUs (AMD EPYC)."]}}